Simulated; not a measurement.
{"formula": "BaCrO3", "space_group": "P6_3/mmc", "property": "lattice thermal conductivity", "of": {"temperature_K": 300}, "method": {"name": "harmonic phonons by finite displacements in r²SCAN+U", "program": "Our DFT code for the forces and phonopy 4.13 for the interpolation, with our own scripts for the force constants and sums", "known_error": "In our tests of r²SCAN, 11 of 136 crystals with a measured structure had an imaginary mode, and in 7 crystals whose lowest mode was at 20i to 73i cm⁻¹, VASP's lay within 9 cm⁻¹ of it."}, "notes": ["The electrons are smeared by 0.15 eV, which weakens any anomaly that comes from the Fermi surface.", "r²SCAN can invent an imaginary mode in a magnetic metal: in our test it gave a stable ferromagnet (hcp Co) a large one, in two programs.", "The k-points can move a metal's low modes far: in our tests a denser mesh raised one by half in one metal, and made a large imaginary one real in another.", "The remaining notes are on the crystal's structure and ground state.", "r²SCAN+U can choose the wrong magnetic order, or give one to a crystal that really has none."], "caution": "Some of these results are doubtful; see the notes after them.", "structure": {"cell": {"a": 5.641, "c": 13.68}, "sites": [["Ba", "2b", 0, 0, 0.25], ["Ba", "4f", "1/3", "2/3", 0.0931], ["Cr", "2a", 0, 0, 0], ["Cr", "4f", "1/3", "2/3", 0.6534], ["O", "6h", 0.5213, 0.0426, 0.25], ["O", "12k", 0.1709, 0.3418, 0.5822]], "relaxed_in": "r²SCAN+U (U = 1 eV on Cr)", "starting_structure": "a calculated one from the Materials Project"}, "values": {"conductivity_W_per_m_K": null}, "ground_state": {"method": "r²SCAN+U", "program": "our DFT code", "energy_above_hull_meV_per_atom": 65, "magnetic_order": "ferrimagnetic", "kind_of_order_is_decided_in_this_method": false}, "notes_on_the_results": {"notes": ["No conductivity was calculated, since the Boltzmann equation needs every phonon to be real.", "The imaginary modes weren't calculated again with more k-points, although too few can make one where the bands are steep.", "There are imaginary modes at 4 of the 4 wavevectors that were calculated. The lowest calculated mode is 342i cm⁻¹ at M. It has 71% of its kinetic energy on O and 29% on Cr, and moves the atoms mostly perpendicular to c. O moves furthest. So the crystal, as calculated, would distort at 0 K.", "The remaining notes are on the crystal's structure and ground state.", "The Cr ions lie on a symmetry axis and, by a rough count from the net moment, may have their d level partly filled, and no run started from a Jahn–Teller distortion that alternates from ion to ion. So r²SCAN+U could have missed a gap that needs such a distortion, or an order of the orbitals or charges.", "The crystal comes out as a metal with its U, which suits insulators: a U favours moments, and an order of charges or orbitals that would open a gap can be missed."]}, "run_times": {"this_property": ["Our DFT code, r²SCAN+U single point, 50 runs (spin-polarised): from 37 s (30 atoms, 192 k-points) to 17 min (60 atoms, 96 k-points) on 16 vCPUs, summing to 5.5 h.", "phonopy, phonon spectrum and thermal properties from given force constants (30 atoms): 3 s on 4 vCPUs (Intel Xeon).", "phonopy, phonon density of states from given force constants (30 atoms): 2 s on 4 vCPUs (Intel Xeon).", "Together these used 88 vCPU-hours."]}}